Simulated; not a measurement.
{"formula": "Li2C2O4", "space_group": "P2_1/c", "property": "electronic permittivity and Born charges", "method": {"name": "HSE06 perturbation theory, with the ions held, on the structure from r²SCAN", "program": "dft", "known_error": "In our tests of HSE06 on 19 crystals without moments, the electronic permittivity was typically 2% from the measured one, and at worst 35% too low."}, "notes": ["The indices and the reflectance, at normal incidence, hold well below the gap and above the vibrations, and the polarisability is by Clausius and Mossotti's relation. A single permittivity is a mean over directions, and the single index and the reflectance follow from the mean electronic permittivity. The principal indices are listed lowest first, and the birefringence is their spread.", "Tensors have x along a and y in the plane of a and b, and a Born tensor is that of the atom at its site's listed position, with a row for each direction of the field. An element's sites are numbered in the structure's order.", "The structure's stability wasn't tested in HSE06.", "The remaining notes are on the crystal's structure and ground state.", "The gap in r²SCAN is typically 20 to 30% too narrow, by our tests."], "values": {"electronic_permittivity": 2.47, "refractive_index": 1.57, "principal_refractive_indices": [1.482, 1.537, 1.686], "birefringence": 0.204, "reflectance_below_the_gap": 0.049, "electronic_polarisability_Å3_per_formula_unit": 6.04, "electronic_permittivity_tensor": [[2.27, 0, 0.2], [0, 2.36, 0], [0.2, 0, 2.77]], "born_charges_e": [{"site": "Li", "mean": 1.17, "tensor": [[1.02, 0.05, 0.11], [0.03, 1.11, -0.01], [0.07, -0.05, 1.37]]}, {"site": "C", "mean": 1.53, "tensor": [[0.97, -0.31, 0.59], [-0.31, 1.17, 0.11], [0.6, 0.15, 2.46]]}, {"site": "O1", "mean": -1.35, "tensor": [[-1.11, 0.36, -0.42], [0.25, -1.13, 0.24], [-0.59, 0.47, -1.82]]}, {"site": "O2", "mean": -1.35, "tensor": [[-0.88, 0.04, -0.27], [0.13, -1.15, -0.32], [-0.07, -0.61, -2.0]]}]}, "structure": {"cell": {"a": 3.327, "b": 5.145, "c": 9.304, "beta": 104.84}, "sites": [["Li", "4e", 0.1396, 0.0226, 0.2097], ["C", "4e", 0.4037, 0.1343, 0.5096], ["O", "4e", 0.1514, 0.2252, 0.3976], ["O", "4e", 0.5126, 0.2354, 0.6368]], "relaxed_in": "r²SCAN", "starting_structure": "a calculated one from the Materials Project"}, "ground_state": {"method": "r²SCAN", "program": "dft", "energy_above_hull_meV_per_atom": 59, "magnetic_order": "none"}, "run_times": {"this_property": ["HSE06 single point (16 atoms, 20 k-points): 7 s on 16 vCPUs (Intel Xeon).", "HSE06 DFPT permittivity and Born charges with their ground state (16 atoms, 20 k-points, further k-points of its own for the field's response): 36 s on 16 vCPUs (Intel Xeon).", "Together these used 11 vCPU-minutes."]}}